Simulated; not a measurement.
{"formula": "HfSiO4", "space_group": "I4_1/amd", "property": "a dopant's or impurity's charge states, levels and formation energy", "of": {"defect": "Mg on Si's site"}, "series": ["Guests on Si's site in HfSiO4 (I4_1/amd)", "Mg on Si's site in different crystals"], "results": {"r²SCAN": {"method": {"name": "r²SCAN supercell at one k-point, searched from several starting structures in PBEsol, corrected for its size, and set against HSE06's band edges, with the energies of the states that are stable or nearly so from a larger supercell of 252 atoms", "program": "VASP 6.6.1 for the supercells and the alignment of the band edges, and our DFT code for the host's permittivities, gap in HSE06 and competing phases, with our own scripts for the search, the relaxations and the size correction", "known_error": "As it's run here, against 16 measured levels of s and p elements on a site (12 in Si or Ge), this method was 0.09 eV off on average, or 7% of the gap (34% at worst), where guessing mid-gap is 31% off. That passed our mark. It gave no value for 2 more. The tests of the method as it's run here weren't blind: the calculation, and our rules for which values count, were refined after results on those cases had been seen, though nothing was fitted to them. Localised holes have come out as much as 0.8 eV too deep, which for Zn in Ga₂O₃ was 108% of the measured depth. Formation energies were checked only for 8 interstitial 3d metals in Si, and were 0.43 eV (16%) from measured ones on average, and mostly too low.", "formation_energies": "They are VASP's, all raised by 0.22 eV, which is our DFT code's difference from it on single points at a charge of −2, each with its own elements. That is because VASP's PAW files here are lighter."}, "values": {"host_band_gap_in_HSE06_eV": 7.25, "stable_charges": null, "transition_levels": [{"charges": "0/-1", "above_valence_band_eV": null, "below_conduction_band_eV": null}, {"charges": "-1/-2", "rests_on": "the carrier's orbital in the distorted cell without it, which avoids self-interaction", "above_valence_band_eV": 1.9, "below_conduction_band_eV": 5.35, "kind": "hole localised at the defect"}], "formation_energy_with_fermi_level_at_valence_band_top_eV": {"0": null, "-1": 6.54, "-2": 8.43}, "formation_energy_with_fermi_level_in_mid_gap_eV": 1.19, "growth_for_these_energies": {"favours_the_defect": "most", "chemical_potentials_from_elements_at_0_K_eV": {"Mg": -5.03, "Si": -7.1}, "in_equilibrium_with": ["O₂ gas at 1000 K and 1 bar", "solid Mg₂SiO₄ from the Materials Project", "solid HfO₂ from the Materials Project"]}, "unpaired_electrons": {"-1": 1, "-2": 0}, "capture_of_a_carrier": {"charge_before": -1, "captures": "electron", "zero_phonon_line_eV": 5.35, "relaxation_energy_eV": 1.35, "mean_phonon_energy_meV": 56, "huang_rhys_factor": 24.1, "classical_barrier_to_nonradiative_capture_eV": 2.95, "emission_peak_if_radiative_eV": 4.0, "emission_width_at_300_K_eV": 0.73}}, "bader_charges": {"method": "Bader's partition of r²SCAN's density in our DFT code, on VASP's structures and spins, in units of e. They are usually much smaller than formal charges.", "by_the_cell's_charge": {"+3": {"guest": 1.75, "atom_that_it_replaces": 3.32, "nearest_neighbours": [{"element": "O", "count": 5, "mean_charge": -1.33, "in_the_perfect_crystal": -1.53}]}, "+2": {"guest": 1.75, "atom_that_it_replaces": 3.32, "nearest_neighbours": [{"element": "O", "count": 4, "mean_charge": -1.36, "in_the_perfect_crystal": -1.53}]}, "+1": {"guest": 1.74, "atom_that_it_replaces": 3.32, "nearest_neighbours": [{"element": "O", "count": 4, "mean_charge": -1.48, "in_the_perfect_crystal": -1.53}]}, "−2": {"guest": 1.73, "atom_that_it_replaces": 3.32, "nearest_neighbours": [{"element": "O", "count": 4, "mean_charge": -1.39, "in_the_perfect_crystal": -1.53}]}}}, "second_code": {"method": "Our DFT code repeated the stable states in r²SCAN as single points on VASP's structures and spins, with its own PAW files and its own energies of the elements. It then searched each for a lower electronic state, with the spin free and the atoms held. The structures, the band edges, any change in a larger supercell and any hydrogen-like estimate are taken from the first calculation, so those aren't checked. For a localised carrier only the closed shell at its structure was repeated, since its energy is taken from that.", "levels_above_valence_band": {"(−1/−2)": {"VASP_eV": 1.9, "dft_eV": 1.89, "difference_as_percent_of_the_gap": -0.1}}, "formation_energy_from_the_elements_in_mid_gap": {"VASP_eV": 3.04, "dft_eV": 3.26, "difference_as_percent": 7.2}, "search_by_charge": {"+3": "It found no state more than 0.05 eV lower.", "+2": "It found no state more than 0.05 eV lower.", "+1": "It found no state more than 0.05 eV lower.", "−2": "It found no state more than 0.05 eV lower."}}}, "HSE06": {"method": {"name": "HSE06 supercell at one k-point, with the atoms relaxed from where r²SCAN left them after a search in PBEsol, and also from where the other hybrid did, and corrected for its size, with r²SCAN's changes of energy in a larger supercell of 252 atoms", "program": "Our DFT code, after the semilocal runs in VASP 6.6.1, with our own scripts for the search, the relaxations and the size correction", "known_error": "As it's run here, against 18 measured levels of s and p elements on a site (13 in Si or Ge), this method was 0.08 eV off on average, or 9% of the gap (36% at worst), and mostly too high, where guessing mid-gap is 32% off. That passed our mark. The tests of the method as it's run here weren't blind: the calculation, and our rules for which values count, were refined after results on those cases had been seen, though nothing was fitted to them. It usually binds a localised hole less deeply than the study in r²SCAN does."}, "values": {"host_band_gap_eV": 7.25, "stable_charges": [2, 1, -2], "further_charges_may_be_stable": true, "transition_levels": [{"charges": "+2/+1", "above_valence_band_eV": 1.04, "below_conduction_band_eV": 6.21}, {"charges": "+1/-2", "above_valence_band_eV": 1.7, "below_conduction_band_eV": 5.54}]}}, "DD-RSH-CAM": {"method": {"name": "DD-RSH-CAM supercell at one k-point, with the atoms relaxed from where r²SCAN left them after a search in PBEsol, and also from where the other hybrid did, and corrected for its size, with r²SCAN's changes of energy in a larger supercell of 252 atoms", "program": "Our DFT code, after the semilocal runs in VASP 6.6.1, with our own scripts for the search, the relaxations and the size correction", "known_error": "As it's run here, against 16 measured levels of s and p elements on a site (13 in Si or Ge), this method was 0.10 eV off on average, or 10% of the gap (42% at worst), and mostly too high, where guessing mid-gap is 31% off. That passed our mark. It gave no value for 2 more. The tests of the method as it's run here weren't blind: the calculation, and our rules for which values count, were refined after results on those cases had been seen, though nothing was fitted to them. Localised holes have come out over 1 eV too deep, which for Li in MgO is over 150% of the measured depth."}, "values": {"host_band_gap_eV": 8.89, "stable_charges": [2, 1, -1, -2], "further_charges_may_be_stable": true, "transition_levels": [{"charges": "+2/+1", "above_valence_band_eV": 1.81, "below_conduction_band_eV": 7.08}, {"charges": "+1/-1", "above_valence_band_eV": 2.75, "below_conduction_band_eV": 6.15}, {"charges": "-1/-2", "above_valence_band_eV": 2.83, "below_conduction_band_eV": 6.07}]}}}, "agreement": "The functionals HSE06 and DD-RSH-CAM agree that this defect can turn positive (a donor level) or negative (an acceptor level), but not on its charges: in HSE06 it is stable at a charge of +2, +1 and −2; in DD-RSH-CAM at +2, +1, −1 and −2. A level counts here however deep it is, and needn't dope the crystal. Further charges may be stable in each. The defect has no settled list of charges in r²SCAN. Of the levels that can be compared, (−1/−2) differs most: r²SCAN and DD-RSH-CAM put it 26% and 32% of the way up their gaps, and differ by 6% of the gap. Levels that aren't settled in r²SCAN are left out of this comparison, and may differ more. These results aren't independent: the hybrids start from r²SCAN's structures and spins, or from each other's, and try no other charge, and r²SCAN takes HSE06's band edges. At a charge of +4 the two hybrids ended in different structures. Each tried the other's only where its notes say so, and no value of r²SCAN's comes from either.", "formation_energy_from_the_elements_in_mid_gap": {"about": "The guest comes from its element at 0 K, and any atom that it replaces returns to its own, so no compound limits their chemical potentials. The Fermi level is in the middle of HSE06's gap, and each method has its own lowest charge there. The elements have r²SCAN's structures and magnetic orders in each method, but for weak moments and moves worth under 0.05 eV, and any change that r²SCAN found in a larger supercell is added in each. Unless it's noted otherwise, the r²SCAN and rev-vdW-DF2 values are VASP's, shifted by our DFT code's difference from it on single points in r²SCAN. The HSE06 value comes from the same code and supercells as its levels, with no dispersion forces. The rev-vdW-DF2 value comes from single points in VASP on r²SCAN's structures and spins, at each charge within 0.5 eV of the lowest in r²SCAN. HSE06's and rev-vdW-DF2's formation energies haven't been checked against measurements. The shift of VASP's values is 0.22 eV upwards.", "r²SCAN": {"program": "VASP, shifted towards our DFT code", "charge": -2, "energy_eV": 3.26}, "HSE06": {"program": "our DFT code", "charge": -2, "energy_eV": 3.48, "by_charge_with_fermi_level_at_valence_band_top_eV": {"+2": 4.57, "+1": 5.61, "−2": 10.72}}, "rev-vdW-DF2": {"program": "VASP, shifted towards our DFT code", "charge": -2, "energy_eV": 3.23}, "agreement": {"on_the_sign": "they agree", "spread_eV": 0.25, "spread_as_percent_of_the_mean_size": 8}}, "explaining_quantities": {"about": "These are for the first supercell, and the charges that came out stable, except those whose energy is only an estimate. Each functional relaxes from the last one's structure, and stops once it's predicted to gain under 8 meV more (16 in r²SCAN, after its first step), so distances may be a few hundredths of an Å off its own minimum, or still the last one's. One k-point can split bonds that should be equal, by as much as 6% for a soft centre in a narrow gap, and so a splitting of that size doesn't show a real distortion. A guest's move off its site may be false too. Orbitals are Kohn–Sham ones at the supercell's one k-point, which misses the band edges, and count from that functional's own valence-band top with no correction for the cell's charge, so they aren't transition levels. The nearest atoms needn't all be bonded.", "host_band_edges_on_r²SCAN's_structure_with_the_mean_potentials_aligned": {"r²SCAN": {"valence_band_top_eV": 0.0, "conduction_band_bottom_eV": 5.95}, "HSE06": {"valence_band_top_eV": -0.82, "conduction_band_bottom_eV": 6.43}}, "host_static_permittivity_in_r²SCAN_principal_values": [11.6, 11.6, 11.6], "r²SCAN": {"moments_and_shares": "within VASP's atomic spheres", "nearest_atoms_of_the_replaced_atom_Å": {"O": [1.63, 1.63, 1.63, 1.63]}, "by_charge": {"+3": {"is_settled": false, "nearest_atoms_Å": {"O": [1.9, 1.94, 1.97, 2.04, 2.2]}, "guest_off_its_site_Å": 1.8, "largest_move_of_a_host_atom_Å": 1.52, "the_cell's_moment_μB": 1, "moment_on_the_guest_μB": 0.0, "highest_filled_orbital": {"eV": 0.08, "percent_on_the_guest": 0}, "lowest_empty_orbital": {"eV": 0.52, "percent_on_the_guest": 0}}, "+2": {"is_settled": false, "nearest_atoms_Å": {"O": [1.86, 1.91, 1.99, 2.08, 2.31]}, "guest_off_its_site_Å": 1.68, "largest_move_of_a_host_atom_Å": 1.55, "the_cell's_moment_μB": 0, "highest_filled_orbital": {"eV": 0.28, "percent_on_the_guest": 0}, "lowest_empty_orbital": {"eV": 2.68, "percent_on_the_guest": 0}}, "+1": {"is_settled": false, "nearest_atoms_Å": {"O": [1.83, 1.83, 2.05, 2.05]}, "guest_off_its_site_Å": 1.55, "largest_move_of_a_host_atom_Å": 1.33, "the_cell's_moment_μB": 1, "moment_on_the_guest_μB": 0.0, "highest_filled_orbital": {"eV": 0.96, "percent_on_the_guest": 0}, "lowest_empty_orbital": {"eV": 2.62, "percent_on_the_guest": 0}}, "-1": {"is_settled": false, "nearest_atoms_Å": {"O": [1.82, 1.83, 1.83, 1.9]}, "guest_off_its_site_Å": 0.15, "largest_move_of_a_host_atom_Å": 0.3, "percent_of_the_trapped_carrier_on_the_guest": 0}, "-2": {"is_settled": false, "nearest_atoms_Å": {"O": [1.84, 1.84, 1.84, 1.84]}, "guest_off_its_site_Å": 0.0, "largest_move_of_a_host_atom_Å": 0.24, "the_cell's_moment_μB": 0, "highest_filled_orbital": {"eV": 0.17, "percent_on_the_guest": 0}, "lowest_empty_orbital": {"eV": 5.96, "percent_on_the_guest": 0}}}}, "HSE06": {"moments_and_shares": "Hirshfeld's and Voronoi's, in our DFT code", "nearest_atoms_of_the_replaced_atom_Å": {"O": [1.62, 1.62, 1.62, 1.62]}, "by_charge": {"+3": {"is_settled": false, "nearest_atoms_Å": {"O": [1.92, 1.93, 1.97, 2.03, 2.17]}, "guest_off_its_site_Å": 1.82, "largest_move_of_a_host_atom_Å": 1.51, "the_cell's_moment_μB": 1, "moment_on_the_guest_μB": 0.01, "highest_filled_orbital": {"eV": 0.51, "percent_on_the_guest": 1}, "lowest_empty_orbital": {"eV": 2.06, "percent_on_the_guest": 1}}, "+2": {"nearest_atoms_Å": {"O": [1.85, 1.91, 1.99, 2.08, 2.29]}, "guest_off_its_site_Å": 1.67, "largest_move_of_a_host_atom_Å": 1.56, "the_cell's_moment_μB": 0, "highest_filled_orbital": {"eV": 0.45, "percent_on_the_guest": 1}, "lowest_empty_orbital": {"eV": 5.03, "percent_on_the_guest": 1}}, "+1": {"nearest_atoms_Å": {"O": [1.82, 1.82, 2.04, 2.05]}, "guest_off_its_site_Å": 1.55, "largest_move_of_a_host_atom_Å": 1.37, "the_cell's_moment_μB": 1, "moment_on_the_guest_μB": 0.0, "highest_filled_orbital": {"eV": 1.06, "percent_on_the_guest": 0}, "lowest_empty_orbital": {"eV": 4.39, "percent_on_the_guest": 0}}, "-2": {"nearest_atoms_Å": {"O": [1.84, 1.84, 1.84, 1.84]}, "guest_off_its_site_Å": 0.0, "largest_move_of_a_host_atom_Å": 0.24, "the_cell's_moment_μB": 0, "highest_filled_orbital": {"eV": 0.28, "percent_on_the_guest": 0}, "lowest_empty_orbital": {"eV": 7.25, "percent_on_the_guest": 0}}}}, "DD-RSH-CAM": {"moments_and_shares": "Hirshfeld's and Voronoi's, in our DFT code", "nearest_atoms_of_the_replaced_atom_Å": {"O": [1.61, 1.61, 1.61, 1.61]}, "by_charge": {"+4": {"is_settled": false, "nearest_atoms_Å": {"O": [1.9, 1.94, 2.02, 2.09, 2.1, 2.1]}, "guest_off_its_site_Å": 2.2, "largest_move_of_a_host_atom_Å": 1.58, "the_cell's_moment_μB": 0, "highest_filled_orbital": {"eV": -0.02, "percent_on_the_guest": 0}, "lowest_empty_orbital": {"eV": 7.04, "percent_on_the_guest": 1}}, "+3": {"is_settled": false, "nearest_atoms_Å": {"O": [1.9, 1.94, 1.96, 2.02, 2.14]}, "guest_off_its_site_Å": 1.82, "largest_move_of_a_host_atom_Å": 1.52, "the_cell's_moment_μB": 1, "moment_on_the_guest_μB": 0.01, "highest_filled_orbital": {"eV": 0.46, "percent_on_the_guest": 1}, "lowest_empty_orbital": {"eV": 4.58, "percent_on_the_guest": 2}}, "+2": {"nearest_atoms_Å": {"O": [1.84, 1.9, 1.98, 2.06]}, "guest_off_its_site_Å": 1.67, "largest_move_of_a_host_atom_Å": 1.57, "the_cell's_moment_μB": 0, "highest_filled_orbital": {"eV": 0.5, "percent_on_the_guest": 1}, "lowest_empty_orbital": {"eV": 7.37, "percent_on_the_guest": 1}}, "+1": {"nearest_atoms_Å": {"O": [1.81, 1.82, 2.02, 2.03]}, "guest_off_its_site_Å": 1.57, "largest_move_of_a_host_atom_Å": 1.44, "the_cell's_moment_μB": 1, "moment_on_the_guest_μB": 0.0, "highest_filled_orbital": {"eV": 1.01, "percent_on_the_guest": 0}, "lowest_empty_orbital": {"eV": 6.71, "percent_on_the_guest": 0}}, "-1": {"nearest_atoms_Å": {"O": [1.81, 1.82, 1.82, 1.92]}, "guest_off_its_site_Å": 0.2, "largest_move_of_a_host_atom_Å": 0.32, "the_cell's_moment_μB": 1, "moment_on_the_guest_μB": 0.02, "highest_filled_orbital": {"eV": 0.24, "percent_on_the_guest": 1}, "lowest_empty_orbital": {"eV": 4.57, "percent_on_the_guest": 2}}, "-2": {"nearest_atoms_Å": {"O": [1.84, 1.84, 1.84, 1.84]}, "guest_off_its_site_Å": 0.0, "largest_move_of_a_host_atom_Å": 0.25, "the_cell's_moment_μB": 0, "highest_filled_orbital": {"eV": 0.3, "percent_on_the_guest": 0}, "lowest_empty_orbital": {"eV": 8.88, "percent_on_the_guest": 0}}}}}, "structure": {"host": {"relaxed_in": "r²SCAN", "relaxed_by": "our DFT code", "origin_choice": 2, "cell": {"a": 6.581, "c": 5.971}, "sites": [["Hf", "4a", 0, 0.75, 0.125], ["Si", "4b", 0, 0.25, 0.375], ["O", "16h", 0, 0.0654, 0.1948]], "starting_structure": "a measured one from the Crystallography Open Database"}, "defect_in_r²SCAN": {"supercell_vectors_Å": [[6.581, -6.581, 5.971], [6.581, 6.581, 5.971], [-6.581, -6.581, 5.971]], "the_16_nearest_atoms_from_the_guest_by_charge_Å": {"+3, not settled": [["O", -1.09, -0.01, -1.55], ["O", -0.14, -1.77, 0.77], ["O", 0.06, 1.97, 0.06], ["O", 1.91, -0.19, -0.69], ["O", -1.12, 0.48, 1.83], ["O", -1.32, -2.04, -0.14], ["Si", -1.21, 1.97, 1.13], ["O", 2.04, 0.67, 1.54], ["Hf", 2.32, -1.47, 1.19], ["Hf", 2.21, 2.03, -0.36], ["O", -0.96, -2.56, -1.34], ["Hf", -1.21, 2.04, -1.93], ["O", 0.92, 1.96, -2.25], ["O", -2.39, 2.03, 0.03], ["Si", 2.14, -1.39, -1.83], ["Hf", -1.1, -1.43, 2.8]], "+2, not settled": [["O", -1.06, 0.08, -1.52], ["O", 0.07, -1.66, 0.94], ["O", 0.15, 1.98, 0.15], ["O", 1.98, -0.12, -0.62], ["O", -1.06, 0.57, 1.97], ["O", -1.21, -2.08, 0.02], ["Si", -1.12, 2.03, 1.21], ["O", 2.16, 0.73, 1.63], ["O", -0.93, -2.5, -1.25], ["Hf", -1.12, 2.05, -1.87], ["Hf", 2.35, -1.4, 1.27], ["Hf", 2.28, 2.08, -0.28], ["Si", 2.22, -1.32, -1.74], ["O", -2.31, 2.1, 0.12], ["O", 1.02, 2.05, -2.17], ["O", 1.03, -1.34, -2.83]], "+1, not settled": [["O", -1.17, 0.26, -1.37], ["O", 0.22, -1.21, 1.36], ["O", 0.12, 2.0, 0.4], ["O", 2.01, 0.09, -0.42], ["O", -1.75, -1.85, 0.1], ["Si", -1.13, 2.18, 1.46], ["O", -1.28, -2.32, -1.08], ["O", -1.15, 0.91, 2.48], ["Si", 2.21, -1.15, -1.5], ["O", 0.97, -1.17, -2.54], ["Hf", 2.24, -1.18, 1.6], ["Hf", -1.15, 2.22, -1.66], ["O", 2.24, 0.95, 1.88], ["O", 0.98, 2.24, -1.93], ["Hf", 2.26, 2.23, -0.03], ["O", -2.32, 2.23, 0.37]], "-1, not settled": [["O", 0.0, 1.17, -1.39], ["O", -1.31, -0.15, 1.27], ["O", 1.31, -0.15, 1.27], ["O", 0.0, -1.44, -1.23], ["Hf", 0.0, -0.15, 2.93], ["Hf", 0.0, -0.07, -3.07], ["O", 0.0, 1.96, 2.56], ["O", -2.06, -0.19, -2.6], ["O", 2.06, -0.19, -2.6], ["O", -1.22, 3.12, 0.38], ["O", 1.22, 3.12, 0.38], ["O", 0.0, -2.25, 2.56], ["Si", 0.0, 3.14, 1.45], ["O", -3.26, 1.08, -0.45], ["O", 3.26, 1.08, -0.45], ["Hf", 0.0, 3.12, -1.59]], "-2, not settled": [["O", -1.31, 0.0, 1.3], ["O", 0.0, 1.31, -1.3], ["O", 1.31, -0.01, 1.3], ["O", 0.0, -1.31, -1.3], ["Hf", 0.0, 0.0, 2.95], ["Hf", 0.0, 0.0, -2.95], ["O", 0.0, 2.1, 2.6], ["O", 2.1, 0.0, -2.6], ["O", -2.1, 0.0, -2.6], ["O", 0.0, -2.11, 2.6], ["O", 3.27, 1.22, -0.42], ["O", 1.22, 3.27, 0.42], ["O", -1.22, 3.27, 0.42], ["O", -3.27, 1.22, -0.42], ["O", 1.22, -3.27, 0.42], ["O", 3.27, -1.23, -0.42]]}}}, "notes": {"on all the methods": ["Charges from +4 to −2 were calculated, in a supercell of 96 atoms whose images lie 11.1 Å apart. There, at one mean-value k-point, away from Γ, VASP relaxed 90 defect structures with PBEsol, and then, with r²SCAN, the best at each charge that the defect held. A relaxation stops, often at its first step in the second functional, once it is predicted to gain under 4 meV more in the first or 8 meV in the second (16 after its first step), and that gain is counted. One that runs out of steps may have up to 50 meV left. The size correction (after Kumagai and Oba) uses a static permittivity of 11.6. Of the structures in PBEsol, 44 began from random distortions, at charges of +3, +2, +1, −1 and −2, and five of these came to no usable end. Where PBEsol left other forms near the best there, the lowest few were relaxed in r²SCAN too. Last, nine in PBEsol began from the best structure of a nearby charge. That stage found no clearly lower state that is counted.", "This Mg has no valence electron left to give once the defect's charge is −2, so at +2 the further holes are on the host's atoms.", "Only the nearest neighbours are listed, so longer bonds may be left out.", "Every value leaves out spin–orbit coupling, which in r²SCAN hardly changes the host's gap.", "The host was relaxed with its symmetry kept. On a coarser k-mesh that both codes took, VASP's gap with the supercell's PAW files differs from our DFT code's in HSE06 by −0.108 eV (−1.5%), and in DD-RSH-CAM by −0.195 eV (−2.2%). The conduction-band bottom is set by our DFT code's gap, so depths below it from VASP's cells would change by as much against VASP's own.", "DD-RSH-CAM's share of exact exchange comes from the electronic permittivity in r²SCAN, and wasn't made self-consistent. Fitted to the screening in the random-phase approximation on r²SCAN's bands, its inverse range is 1.49 Å⁻¹.", "The search can still miss a lower structure. In 91 settled defects of a random sample, twelve further random starting structures at each charge that they held lowered the least energy at some Fermi level by over 0.1 eV in 11, in r²SCAN's first supercell. The median of those falls was 0.4 eV (17% of the gap), and the largest 1.9 eV. Counting unstable charges too, 27 of 424 states fell by over 0.1 eV. This record's values include no such further random structures.", "To scale any error here, 0.1 eV is 1.4% of this crystal's gap in HSE06. The tests and other runs of ours that the methods' notes cite mostly used earlier builds of the programs."], "on r²SCAN": ["Aligned by the mean electrostatic potential, HSE06's valence-band top lies 0.82 eV below r²SCAN's, and its conduction-band bottom 0.48 eV above r²SCAN's, whose gap is 5.95 eV with the supercell's settings. Unless it is said below, a deep level stays put while those edges move, so its depth changes by that edge's shift.", "With r²SCAN, VASP also relaxed the states that are stable or nearly so in a larger supercell, of 252 atoms whose images lie 14.5 Å apart, and corrected them likewise. That changed their energies by +0.03 eV at +3, +0.04 eV at +2, −0.07 eV at +1, −0.03 eV at −1 with the hole trapped and +0.04 eV at −2. The results include those changes, while the structures and the relaxation that follows a capture are the first cell's. Any other charge takes the change of the nearest one that was repeated without a trapped carrier. Counting from the valence-band top, the first cell alone gave (+3/+2) at 0.49 eV; (+2/+1) at 1.19 eV; (+1/−1) unsettled at 1.35 eV; (−1/−2) at 1.83 eV. Not all of that is settled. A still larger cell might move (+2/+1) by up to as much again, either way.", "The level (0/−1) isn't given: a further hole may well be held like the one before it, but this method can't show how deeply. At the level (−1/−2) the hole is localised on a single O (one with 2 Hf and 1 Mg neighbours). Its energy is taken from the orbital that it empties, in the distorted cell with that orbital filled, since r²SCAN would spread it out, and moves with the valence-band top from r²SCAN to HSE06.", "At a charge of −2, it has 4 O at 1.84 Å, where Si had 4 O at 1.62 Å. At a charge of +1, with one unpaired electron and 88% of the atoms' spin on two O, it has 4 O at 1.83 to 2.05 Å, where Si had 4 O at 1.62 Å (of which 2 O are now 2.55 to 2.86 Å away), and lies 1.5 Å off the site, and one O atom has moved 1.3 Å off its site, and two O have formed a bond of 1.35 Å. At a charge of +2, it has 4 O at 1.86 to 2.08 Å, where Si had 4 O at 1.62 Å (of which 2 O are now 2.41 to 2.95 Å away), and lies 1.7 Å off the site, and one O atom has moved 1.6 Å off its site, and two O have formed a bond of 1.37 Å. At a charge of +3, with one unpaired electron and 65% of the atoms' spin on two O, it has 5 O at 1.90 to 2.20 Å, where Si had 4 O at 1.62 Å (of which 2 O are now 2.43 to 3.04 Å away), and lies 1.8 Å off the site, and one O atom has moved 1.5 Å off its site, and two O have formed a bond of 1.35 Å. At a charge of −1 the defect has the localised hole. 80% of its orbital is on one O. The O's bond to Mg, of 1.84 Å, lengthens by 0.05 Å, and its 2 bonds to Hf, of 1.95 to 2.11 Å, lengthen by 0.18 Å.", "At a charge of −1 the defect can capture an electron from the conduction-band bottom, which frees 5.35 eV. The atoms then move, by 2.9 amu^½ Å in mass-weighted distance, and give 1.35 eV to phonons, so the emission peaks at 4.00 eV. Of that relaxation, 0.41 eV is the correction for the cell's size, mostly for the ions' polarisation beyond it. The motion and its forces are only those within the cell. By the forces that set off that motion, the phonons' mean energy is 56 meV, and so the Huang–Rhys factor is 24. That makes the band 0.65 eV wide at half its height in the cold, and 0.73 eV at 300 K. The two states' parabolas cross 2.9 eV up, which is the classical barrier to capture without light. Any error in HSE06's gap passes into these energies. Stiff modes rule the phonons' mean energy, so the Huang–Rhys factor is a lower bound. The electron is taken from its band's edge, though by this method it first traps itself in this crystal, by 0.55 eV, which would lower the zero-phonon line by as much. In our tests of an earlier version of this method in GaN, emission peaks were 0.15 to 0.9 eV too low, or 4 to 26% of its gap.", "These further numbers aren't settled. A state at a charge of 0 isn't counted, since this method can't put a further, loosely held hole on the same footing as the trapped first one. If it is counted, then by r²SCAN's own states, at +4, +3, +2, +1, 0, −1 and −2, without the trapped one, the metastable (0/−1) lies 1.22 eV above the valence-band top, and (+1/−2) lies 1.55 eV above the valence-band top.", "At a charge of +3 the last hole lies on the host, is repelled by the defect, and is bound by less than the valence-band top moves from r²SCAN to HSE06, so that charge isn't counted. By this method a hole also traps itself in the perfect crystal, by 0.36 eV, so no more than the rest of its depth binds it to the defect. Whether a charge more positive than 0 is stable isn't known, since that turns on an energy that this method can't give.", "These numbers aren't settled, and are only for information. The charges that came out stable are +3, +2, +1, −1 and −2. With the Fermi level at the valence-band top, the formation energy came out at 2.21 eV at a charge of +3, 2.72 eV at +2, 3.79 eV at +1 and 6.33 eV or less at 0. A bound isn't a run's energy, but that of the next charge with a weakly bound carrier added. Counted from the valence-band top, the runs put the level (+3/+2) at 0.51 eV, the level (+2/+1) at 1.08 eV and the level (+1/−1) at 1.37 eV.", "O₂ is taken as no richer than at 1000 K and 1 bar, and all else is at 0 K. With the Fermi level less than 3.03 eV below the conduction-band bottom its energy is below zero, so it would form until it had pushed the Fermi level back.", "The supercell's shape and volume were held, and the strain around this Mg reaches its images, so the formation energies may be too high or too low.", "HSE06 often makes so wide a gap too narrow, by a few tenths of an eV or, in the widest, by over 2 eV, so levels may lie further from one edge or both than is given, and one just inside the true gap may be missed. The edges' error also passes into the formation energies of charged states, and of those with a shallow or localised carrier.", "The chemical potentials rest on energies at 0 K in r²SCAN, by our DFT code, of the elements, the host and any competing phases, each relaxed within its symmetry and searched for lower magnetic states in small cells. Those phases were picked from lists of known and predicted crystals by earlier calculations and learned potentials' estimates, so one may have been missed. Unmeasured cells that seem to be only the host with a little of the guest weren't counted.", "Between the charges +3 and +2 this Mg's Bader charge changes by only 0.01 e, so the carriers that make that difference probably lie mostly on the host's atoms.", "Between the charges +2 and +1 this Mg's Bader charge changes by only 0.01 e, so the carriers that make that difference probably lie mostly on the host's atoms.", "Between the charges +1 and −2 this Mg's Bader charge changes by only 0.01 e, so the carriers that make that difference probably lie mostly on the host's atoms."], "on HSE06": ["Our DFT code then relaxed the perfect cell and ten of the defect's structures in HSE06, on the same lattice. The perfect cell's atoms moved by up to 0.01 Å, which gained 0.07 eV, and the defect's structures were given the same moves beforehand. The valence-band top and the gap of 7.24 eV are HSE06's by our DFT code for the crystal's own cell, whose atoms were relaxed likewise, but on a k-mesh and with its symmetry kept. That hardly changed the gap.", "A charge of +3 isn't counted, since in r²SCAN the last carrier at +3 lies on the host, and is repelled by the defect.", "At each structure's end our DFT code searched for a lower electronic state, with the net spin free. The atoms were held in that search, so it can miss a state that is lower only once they have moved. For the states that count it found none more than 0.03 eV lower.", "At a charge of +4 the defect was also relaxed from the structure and spin that it has in DD-RSH-CAM, which gave no clearly lower state that it holds tightly. At a charge of 0 the defect was also relaxed from the structure and spin that it has in DD-RSH-CAM, which gave no clearly lower state that it holds tightly.", "With r²SCAN, VASP also relaxed the states that are stable or nearly so in a larger supercell, of 252 atoms whose images lie 14.5 Å apart, and corrected them likewise. That changed their energies by +0.03 eV at +3, +0.04 eV at +2, −0.07 eV at +1, −0.03 eV at −1 and +0.04 eV at −2. HSE06 wasn't run in that cell, and its energies at those charges are given the same changes. A still larger cell might move a level by up to as much again, either way. Any other charge takes the change of the nearest one that was repeated without a trapped carrier. Where its own hole is spread and not trapped, that state takes the change of the one without it.", "As the Fermi level rises through the gap, the defect's charge seems to go from +3 to +2, then +1, then −2. (+3/+2) isn't settled, and came out 0.38 eV above the valence-band top and 6.86 eV below the conduction-band bottom. (+2/+1) lies 1.04 eV above the valence-band top and 6.21 eV below the conduction-band bottom. (+1/−2) lies 1.70 eV above the valence-band top and 5.54 eV below the conduction-band bottom. It takes more than one electron at once (negative U), and there the charge 0 lies 0.70 eV higher and −1 lies 0.19 eV higher.", "Counting from the valence-band top, the study from r²SCAN's energies, in the same gap, has (+3/+2) at 0.51 eV; (+2/+1) at 1.08 eV; (+1/−1) unsettled at 1.37 eV; (−1/−2) at 1.90 eV. That study's energy at a charge of −1 isn't plain r²SCAN's, whose self-interaction tends to spread a carrier. The trapped hole's energy is taken from its orbital, as calculated in the same structure without that carrier. Not all of that study's levels are settled.", "At a charge of −2, it has 4 O at 1.84 Å, where Si had 4 O at 1.62 Å. At a charge of +1, with one unpaired electron and 90% of the atoms' spin on two O, it has 4 O at 1.82 to 2.05 Å, where Si had 4 O at 1.62 Å (of which 2 O are now 2.56 to 2.85 Å away), and lies 1.6 Å off the site, and one O atom has moved 1.4 Å off its site, and two O have formed a bond of 1.30 Å. At a charge of +2, it has 4 O at 1.85 to 2.08 Å, where Si had 4 O at 1.62 Å (of which 2 O are now 2.39 to 2.91 Å away), and lies 1.7 Å off the site, and one O atom has moved 1.6 Å off its site, and two O have formed a bond of 1.33 Å. At a charge of +3, with one unpaired electron and 72% of the atoms' spin on one O, it has 5 O at 1.92 to 2.17 Å, where Si had 4 O at 1.62 Å (of which 2 O are now 2.42 to 3.06 Å away), and lies 1.8 Å off the site, and one O atom has moved 1.5 Å towards the defect's site, and two O have formed a bond of 1.34 Å.", "At a charge of +4 it can rearrange, but the best such structure that was found misses being stable by 0.36 eV where it comes nearest: it has 5 O at 1.84 to 2.24 Å, where Si had 4 O at 1.62 Å (of which 2 O are now 2.54 to 3.03 Å away), and lies 1.8 Å off the site, and one O atom has moved 1.8 Å off its site, and two O have formed a bond of 1.33 Å.", "The defect's own relaxation in HSE06 gained 1.18 eV at +4, 0.12 eV at +3, 0.08 eV at +2, 0.06 eV at +1, 0.65 eV at 0, 0.02 eV at −1 and 0.02 eV at −2. With self-interaction taken out, the study in r²SCAN traps a hole 1.90 eV from the valence-band top, at a charge of −1. Methods can differ by half an eV or more on such a carrier, even on one structure.", "The following capture's numbers are only for information, and aren't settled, since one of its two states isn't counted as stable. At a charge of −1 the defect can capture an electron from the conduction-band bottom, which frees 5.73 eV. The atoms then move, by 3.0 amu^½ Å in mass-weighted distance, and give 1.41 eV to phonons, so the emission peaks at 4.32 eV. Of that relaxation, 0.37 eV is the correction for the cell's size, mostly for the ions' polarisation beyond it. The motion and its forces are only those within the cell. By the forces that set off that motion, the phonons' mean energy is 55 meV, and so the Huang–Rhys factor is 26. That makes the band 0.66 eV wide at half its height in the cold, and 0.74 eV at 300 K. The two states' parabolas cross 3.3 eV up, which is the classical barrier to capture without light. Any error in HSE06's gap passes into these energies. This capture is at the level (−1/−2), 1.51 eV above the valence-band top and 5.73 eV below the conduction-band bottom. That isn't among the levels above, since the state at a charge of −1 misses being stable by 0.19 eV where it comes nearest. In that state, with one unpaired electron and 83% of the atoms' spin on one O, it has 4 O at 1.81 to 1.92 Å, where Si had 4 O at 1.62 Å.", "HSE06 often makes so wide a gap too narrow, by a few tenths of an eV or, in the widest, by over 2 eV, so levels may lie further from one edge or both than is given, and one just inside the true gap may be missed.", "The search can miss holes that are trapped on separate anions, and the hybrid was given a further start for them only where its notes say so, on one choice of atoms. So a state with several holes may lie lower than any here, by some tenths of an eV or more, which would move or add levels on the valence band's side.", "At a charge of +2, some of the holes are in a bond between the host's own O atoms. In HSE06 the lowest such bond that we found in the perfect crystal, calculated likewise, has its own level (+2/0) 0.07 eV below the valence-band top. To move two of the defect's holes into one far away would cost 3.59 eV at +2. The perfect crystal wasn't tried with several such bonds, which may attract each other, so a level at which a second one forms may still be the host's."], "on DD-RSH-CAM": ["Our DFT code then relaxed the perfect cell and nine of the defect's structures in DD-RSH-CAM, on the same lattice. The perfect cell's atoms moved by up to 0.01 Å, which gained 0.30 eV, and the defect's structures were given the same moves beforehand. The valence-band top and the gap of 8.89 eV are DD-RSH-CAM's by our DFT code for the crystal's own cell, whose atoms were relaxed likewise, but on a k-mesh and with its symmetry kept. That narrowed the gap by 0.03 eV. DD-RSH-CAM's share of exact exchange falls from 100% at short range to 27% at long range, which is the inverse of the crystal's electronic permittivity, and is half way between at 0.3 Å. Where a band edge is made of d levels whose shell isn't full, DD-RSH-CAM's gap can be far too wide: by 1 to 3 eV in the monoxides from MnO to NiO (Liu et al., 2020, J. Phys.: Condens. Matter 32, 015502). In our tests it is 0.7 eV too wide in TiO₂, whose shell is empty, and in LiCoO₂, whose cobalt has no moment, it is 6.5 eV where HSE06 gives 4.2.", "A charge of +4 or +3 isn't counted, since in r²SCAN the last carrier at +3 lies on the host, and is repelled by the defect.", "At each structure's end our DFT code searched for a lower electronic state, with the net spin free. The atoms were held in that search, so it can miss a state that is lower only once they have moved. For the states that count it found none more than 0.03 eV lower.", "At a charge of +4 the defect was also relaxed from the structure and spin that it has in HSE06, which gave no clearly lower state that it holds tightly.", "With r²SCAN, VASP also relaxed the states that are stable or nearly so in a larger supercell, of 252 atoms whose images lie 14.5 Å apart, and corrected them likewise. That changed their energies by +0.03 eV at +3, +0.04 eV at +2, −0.07 eV at +1, −0.03 eV at −1 and +0.04 eV at −2. DD-RSH-CAM wasn't run in that cell, and its energies at those charges are given the same changes. A still larger cell might move a level by up to as much again, either way. Any other charge takes the change of the nearest one that was repeated without a trapped carrier. Where its own hole is spread and not trapped, that state takes the change of the one without it.", "As the Fermi level rises through the gap, the defect's charge seems to go from +4 to +3, then +2, then +1, then −1, then −2. (+4/+3) isn't settled, and came out 0.52 eV above the valence-band top and 8.37 eV below the conduction-band bottom. (+3/+2) isn't settled, and came out 1.70 eV above the valence-band top and 7.20 eV below the conduction-band bottom. (+2/+1) lies 1.81 eV above the valence-band top and 7.08 eV below the conduction-band bottom. (+1/−1) lies 2.75 eV above the valence-band top and 6.15 eV below the conduction-band bottom. It takes more than one electron at once (negative U), and there the charge 0 lies 0.25 eV higher. (−1/−2) lies 2.83 eV above the valence-band top and 6.07 eV below the conduction-band bottom.", "Counting from the valence-band top, the study from r²SCAN's energies, in HSE06's gap of 7.2 eV, has (+3/+2) at 0.51 eV; (+2/+1) at 1.08 eV; (+1/−1) unsettled at 1.37 eV; (−1/−2) at 1.90 eV. That puts (+3/+2) 6.74 eV, (+2/+1) 6.17 eV and (−1/−2) 5.35 eV below HSE06's conduction-band bottom. That study's energy at a charge of −1 isn't plain r²SCAN's, whose self-interaction tends to spread a carrier. The trapped hole's energy is taken from its orbital, as calculated in the same structure without that carrier. Not all of that study's levels are settled.", "At a charge of −2, it has 4 O at 1.84 Å, where Si had 4 O at 1.61 Å. At a charge of −1, with one unpaired electron and 88% of the atoms' spin on one O, it has 4 O at 1.81 to 1.92 Å, where Si had 4 O at 1.61 Å. At a charge of +1, with one unpaired electron and 93% of the atoms' spin on two O, it has 4 O at 1.81 to 2.03 Å, where Si had 4 O at 1.61 Å (of which 2 O are now 2.56 to 2.88 Å away), and lies 1.6 Å off the site, and one O atom has moved 1.4 Å off its site, and two O have formed a bond of 1.29 Å. At a charge of +2, it has 4 O at 1.84 to 2.06 Å, where Si had 4 O at 1.61 Å (of which 2 O are now 2.38 to 2.88 Å away), and lies 1.7 Å off the site, and one O atom has moved 1.6 Å off its site, and two O have formed a bond of 1.34 Å. At a charge of +3, with one unpaired electron and 86% of the atoms' spin on one O, it has 5 O at 1.90 to 2.14 Å, where Si had 4 O at 1.61 Å (of which 2 O are now 2.43 to 3.06 Å away), and lies 1.8 Å off the site, and one O atom has moved 1.5 Å off its site, and two O have formed a bond of 1.35 Å.", "The defect's own relaxation in DD-RSH-CAM gained 2.41 eV at +4, 0.33 eV at +3, 0.21 eV at +2, 0.11 eV at +1, 1.17 eV at 0, 0.03 eV at −1 and 0.01 eV at −2. With self-interaction taken out, the study in r²SCAN traps a hole 1.90 eV from the valence-band top, at a charge of −1. Methods can differ by half an eV or more on such a carrier, even on one structure.", "The following capture's numbers are only for information, and aren't settled, since one of its two states isn't counted as stable. At a charge of +1 the defect can capture an electron from the conduction-band bottom, which frees 5.90 eV. The atoms then rearrange, by 9.6 amu^½ Å in mass-weighted distance, and give 4.54 eV to phonons, so the emission peaks at 1.36 eV. Of that relaxation, 0.31 eV is the correction for the cell's size, mostly for the ions' polarisation beyond it. The motion and its forces are only those within the cell. An atom moves by 1.5 Å or more, even to the nearest copy of the final structure. Any error in DD-RSH-CAM's gap passes into these energies. So this capture's relaxation may include a step from one well to another, which one pair of parabolas doesn't describe, and no phonon energy, Huang–Rhys factor, barrier or width is given. This capture is at the level (+1/0), 3.00 eV above the valence-band top and 5.90 eV below the conduction-band bottom. That isn't among the levels above, since the state at a charge of 0 misses being stable by 0.25 eV where it comes nearest. In that state, with two unpaired electrons and 88% of the atoms' spin on two O, it has 4 O at 1.79 to 1.91 Å, where Si had 4 O at 1.61 Å, and lies 0.3 Å off the site.", "The search can miss holes that are trapped on separate anions, and the hybrid was given a further start for them only where its notes say so, on one choice of atoms. So a state with several holes may lie lower than any here, by some tenths of an eV or more, which would move or add levels on the valence band's side.", "At a charge of +2, some of the holes are in a bond between the host's own O atoms. In DD-RSH-CAM the lowest such bond that we found in the perfect crystal, calculated likewise, has its own level (+2/0) 0.98 eV above the valence-band top. To move two of the defect's holes into one far away would cost 2.85 eV at +2. The perfect crystal wasn't tried with several such bonds, which may attract each other, so a level at which a second one forms may still be the host's."]}, "run_times": ["HSE06 single point, with a search for lower states, in our DFT code, 2 runs (96 atoms): 365 to 1,810 s each on 8 vCPUs (Intel Xeon).", "HSE06 relaxation, with a search for lower states, in our DFT code, 11 runs (96 atoms): 587 to 9,822 s each on 8 vCPUs (Intel Xeon).", "HSE06 band edges of the host in our DFT code (12 atoms): 18 s on 16 vCPUs (AMD EPYC).", "HSE06 relaxation of the host's own cell in our DFT code (12 atoms): 39 s on 8 vCPUs (AMD EPYC).", "HSE06 band edges of the host in our DFT code (12 atoms): 88 s on 8 vCPUs (Intel Xeon).", "DD-RSH-CAM single point, with a search for lower states, in our DFT code, 2 runs (96 atoms): 2,159 to 2,568 s each on 8 vCPUs (AMD EPYC, Intel Xeon).", "DD-RSH-CAM relaxation, with a search for lower states, in our DFT code, 11 runs (96 atoms): 1,277 to 17,731 s each on 8 vCPUs (AMD EPYC, Intel Xeon).", "DD-RSH-CAM band edges of the host in our DFT code (12 atoms): 33 s on 16 vCPUs (AMD EPYC).", "DD-RSH-CAM relaxation of the host's own cell in our DFT code (12 atoms): 637 s on 8 vCPUs (Intel Xeon).", "DD-RSH-CAM band edges of the host in our DFT code (12 atoms): 148 s on 8 vCPUs (Intel Xeon).", "HSE06 single point of a reference in our DFT code, 2 runs (2 atoms): 11 to 24 s each on 8 vCPUs (AMD EPYC).", "r²SCAN single point, with a search for lower states, in our DFT code, 6 runs (96 atoms): 59 to 353 s each on 8 vCPUs (AMD EPYC, Intel Xeon).", "r²SCAN single point of a reference in our DFT code, 2 runs (2 atoms): 3 to 4 s each on 8 vCPUs (AMD EPYC).", "G₀W₀ of the host in our DFT code (12 atoms): 10 s on 16 vCPUs (AMD EPYC).", "G₀W₀ of a doped supercell in our DFT code (96 atoms): 224 s on 16 vCPUs (Intel Xeon)."]}